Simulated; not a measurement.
{"formula": "SrCuP", "space_group": "P6_3/mmc", "property": "relaxed structure and formation energy", "method": {"name": "r²SCAN", "program": "dft", "known_error": "On compounds other than oxides and halides in our tests, it missed measured formation enthalpies by 0.06 eV per atom and volumes by 1.6% on average. Its competing phases and elements may have used one too. Put on one zero, their energies agreed within 0.13 meV per atom in nine of ten, but about one magnetic run in fifty ended in another state."}, "notes": ["A learned potential took the relaxation's first steps, and DFT finished it. No distortion of lower symmetry was looked for, except any that an order of spins or orbitals brings, so the crystal may be unstable against one.", "The hull is built from a list of measured and predicted phases of these elements, in the same method. Most of those were relaxed by a learned potential and then loosely by DFT, which in a few left the potential's cell as it was.", "In our tests the cohesive energies of 22 transition metals missed by 0.4 eV per atom on average, and a compound carries its elements' errors in proportion.", "The formation energy is relative to fcc Sr (ferromagnetic in r²SCAN, unlike the real metal; the moments lower that metal by about 8 meV per Sr atom), fcc Cu and black P (measured enthalpies usually start from red P or else from white P, which lies higher)."], "caution": "Some of these results are doubtful; see the notes after them.", "structure": {"cell": {"a": 4.103, "c": 8.514}, "sites": [["Sr", "2a", 0, 0, 0], ["Cu", "2c", "1/3", "2/3", 0.25], ["P", "2d", "1/3", "2/3", 0.75]], "relaxed_in": "r²SCAN", "before_relaxation": {"source": "a calculated one from the Materials Project", "space_group": "P6_3/mmc", "cell": {"a": 4.101, "c": 8.526}, "sites": [["Sr", "2a", 0, 0, 0], ["Cu", "2c", "1/3", "2/3", 0.25], ["P", "2d", "1/3", "2/3", 0.75]]}}, "values": {"formation_energy_eV_per_atom": -0.958, "energy_above_hull_meV_per_atom": 0, "cohesive_energy_eV_per_atom": 3.98, "band_gap_eV": 0.0, "states_at_fermi_level_per_eV_per_atom": 0.05, "unenhanced_sommerfeld_coefficient_mJ_per_K2_per_mol_of_atoms": 0.11, "density_g_per_cm3": 4.87, "volume_Å3_per_atom": 20.69, "magnetic_order": "none", "dimensions_of_bonding": 3, "is_polar": false, "nearest_neighbours_Å": {"Cu–P": 2.37, "Sr–P": 3.18}, "neighbours": {"Sr": "6 P at 3.18 Å and 6 Cu at 3.18 Å [SrP₆ octahedron, angles 80 to 100°]", "Cu": "3 P at 2.37 Å [CuP₃ trigonal plane]", "P": "3 Cu at 2.37 Å and 6 Sr at 3.18 Å"}, "lowest_mixture_of_other_formulas": [{"formula": "SrP", "space_group": "P-62m", "share_of_atoms": 0.667, "formation_energy_eV_per_atom": -1.251, "structure_is_from": "the Materials Project"}, {"formula": "Cu", "share_of_atoms": 0.333}], "energy_above_that_mixture_meV_per_atom": -124}, "notes_on_the_results": {"notes": ["The states at the Fermi level are averaged over about 0.1 eV. Its bands overlap so little that this average may be what gives it most of them, so they and the Sommerfeld coefficient are only rough.", "Through its 6 P, Sr shares faces with 2 Sr, edges with 6 Sr and 6 Cu, and corners with 12 Sr (Sr–P–Sr 136°) and 6 Cu. Through its 3 P, Cu shares edges with 6 Sr, and corners with 6 Sr and 6 Cu (Cu–P–Cu 120°).", "Learned potentials relaxed some other structures of this formula and put them higher, and DFT didn't calculate them. The nearest is in space group Pnma, and is estimated to lie about 115 meV per atom higher.", "The relaxed crystal is itself among the listed phases, one from the Materials Project, and the Materials Project or the COD lists a sample in its space group.", "No lower state came from starting with parallel spins.", "It has no gap, as the valence and conduction bands overlap, by at least 0.11 eV.", "Its bands, in r²SCAN, touch or overlap only slightly, and that functional can close a real gap."]}, "run_times": {"relaxation_and_ground_state": ["r²SCAN single point, 5 runs (6 atoms): from 7 s (324 k-points, light settings) to 12 s (864 k-points) on 4 vCPUs (AMD EPYC), summing to 44 s.", "r²SCAN relaxation (6 atoms, 405 k-points, 4 steps): 9 s on 4 vCPUs (AMD EPYC).", "r²SCAN single point with band energies, 3 runs (6 atoms, 500 k-points): from 7 s (bands at 17 k-points) to 13 s (bands at 158 k-points) on 4 vCPUs (AMD EPYC), summing to 27 s.", "r²SCAN single point with band energies (6 atoms, 500 k-points, bands at 475 k-points): 6 s on 16 vCPUs (AMD EPYC).", "Together these used 6.9 vCPU-minutes."]}}